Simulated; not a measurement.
{"formula": "Rb4CdU3O12", "space_group": "Im-3m", "property": "refractive index and optical absorption", "method": {"name": "r²SCAN by independent particles, moved to HSE06's gap, without excitons, local fields, phonons or spin–orbit coupling", "program": "dft", "known_error": "In our tests on 54 crystals with direct gaps over 1.2 eV, it missed the refractive index measured below the gap by 3% on average, while Abbe numbers were about a quarter too high, and absorption near the edge was often only half the measured."}, "notes": ["With an empty 5f shell, the real absorption can begin far under HSE06's gap. UO₃'s begins about 1 eV under it (Wei et al., Chem. Sci. 16, 6744, 2025), and uranyl salts absorb from 2.5 eV (Skrodzki et al., Sci. Rep. 8, 11629, 2018), though our HSE06 gives UO₂F₂ a gap of 5.0 eV. If p, d or f levels of uranium form a band edge, spin–orbit coupling mixes them, which can brighten a weak or forbidden transition, though not one that parity forbids. r²SCAN misplaces the f levels of uranium, so the transitions from or to them are unreliable.", "The onsets share the error of HSE06's gap. In our three tests on gaps that end in an empty f level, HSE06 without spin–orbit coupling lay 0 to 1.1 eV above the measured optical gap.", "The remaining notes are on the crystal's structure and ground state.", "Where empty 5f levels set the gap, that in r²SCAN can be far narrower than a hybrid functional's, and we haven't tested it against measurement.", "With spin–orbit coupling a gap in r²SCAN is usually too narrow, so it needn't be nearer the real one than the gap without."], "caution": "Some of these results are doubtful; see the notes after them.", "structure": {"cell": {"a": 8.643}, "sites": [["Rb", "8c", 0.25, 0.25, 0.25], ["Cd", "2a", 0, 0, 0], ["U", "6b", 0, 0.5, 0.5], ["O", "12d", 0.25, 0, 0.5], ["O", "12e", 0.2736, 0, 0]], "relaxed_in": "r²SCAN", "starting_structure": "a calculated one from the Alexandria database"}, "values": {"refractive_index_at_long_wavelengths": 2.02, "electronic_permittivity": 4.06, "refractive_index_at_589_nm": 2.07, "abbe_number": 24, "onset_of_direct_absorption_at_1_per_μm_eV": 4.26, "onset_above_band_gap_eV": 0.45, "onset_of_direct_absorption_at_10_per_μm_eV": 4.37, "direct_absorption_at_589_nm_per_μm": 0, "efficiency_of_an_ideal_solar_cell_0.5_μm_thick_by_direct_absorption_percent": 0.0}, "ground_state": {"method": "r²SCAN", "program": "dft", "energy_above_hull_meV_per_atom": 0, "magnetic_order": "none"}, "notes_on_the_results": {"notes": ["Every transition is moved up by 1.67 eV, which makes the least direct gap 3.90 eV, as in HSE06. The band gap in HSE06 is 3.81 eV, and without phonons nothing is absorbed between the two. The calculated cell is nearly 4 copies of a smaller one, whose bands it folds together, so the least direct gap here may be an indirect gap of that smaller cell.", "The transition across r²SCAN's least direct gap, at N in this cell's folded zone, is forbidden or nearly so: its Kane energy 2|p|²/m is under 0.01 eV. The first transition at that point whose mean Kane energy is 1 eV or more lies 2.40 eV higher.", "Direct absorption that is under 1 per μm, but can still matter in a thick piece, begins at the least direct gap of 3.90 eV.", "Up to 11 eV, the mean ε₂, smoothed by 0.1 eV, has peaks of 3.2 at 4.9 eV, 4.5 at 7.0 eV and 4.9 at 8.1 eV.", "Spin–orbit coupling, which is left out, narrows the band gap by 0.59 eV, and may move the onsets by as much."]}, "run_times": {"this_property": ["HSE06 single point with band energies (20 atoms, 3×3×3 k-mesh, bands at 3 k-points): 57 s on 16 vCPUs (Intel Xeon).", "r²SCAN single point with independent-particle optics (20 atoms, 4×4×4 k-mesh, 188 bands, k·p interpolation between the k-points): 83 s on 4 vCPUs (Intel Xeon).", "r²SCAN single point with independent-particle optics (20 atoms, 4×4×4 k-mesh, 1 k-point for the optics, 66 empty bands): 27 s on 4 vCPUs (Intel Xeon).", "Together these used 23 vCPU-minutes."]}}